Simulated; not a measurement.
{"formula": "Cs2NiP2S6", "space_group": "P2_1/c", "property": "orbital make-up of the electronic states", "method": {"name": "r²SCAN+rVV10, with Löwdin's projections of the states", "program": "our DFT code", "known_error": "In our tests on 61 crystals, our DFT code and VASP agreed within 0.05 eV on a centre and 1 point on a share nine times in ten, but another choice of orbitals often changes a share by 10 to 60% of itself, and typically moves a centre by 0.1 eV, or by 0.3 for an early metal's d and 0.7 for a metal's p."}, "notes": ["Our DFT code projects the states on free atoms' orbitals, made orthogonal by Löwdin's method, and our own script averages over energy, so counts and shares are approximate.", "A shell's centre is the mean energy of the middle 80% of its filled states, over all its element's atoms, and its marks are the means around their 10% and 90% points. Its count includes its share of the bonds, so a formally empty shell has one too.", "Energies are from the valence-band top, and states are counted down to −12 eV, or −17 for Cs 5p, P 3p and S 3p. A shell may have gaps between its marks, so its centre is a mean and needn't be a level. Weight in a distant band can pull a mark far out, and the centre too.", "The shares of the highest filled and the lowest empty state are means over any states that are degenerate with them. Those within 0.3 eV can differ, since a flatter band nearby can outweigh that state.", "The rest of the states lies in shells that aren't named, such as most elements' outer s, or in no orbital, as between the atoms. Most metals' empty p shells aren't projected on, so their neighbours' counts and shares take in part of that weight.", "The empty d shell of Cs isn't projected on, so the other atoms' shares take in part of that weight.", "These states are calculated without spin–orbit coupling, which would split Cs 5p.", "The remaining notes are on the crystal's structure and ground state.", "Without a U, the gap in r²SCAN+rVV10 of a compound with moments on an open d shell can be several times too narrow.", "r²SCAN+rVV10 can choose the wrong magnetic order, or give one to a crystal that really has none."], "values": {"filled_shells": {"Cs 5p": {"electrons_per_atom": 6.0, "centre_eV": -7.82, "lower_mark_eV": -8.0, "upper_mark_eV": -7.3}, "Ni 3d": {"electrons_per_atom": 8.5, "centre_eV": -2.23, "lower_mark_eV": -4.1, "upper_mark_eV": -0.9}, "P 3p": {"electrons_per_atom": 2.9, "centre_eV": null, "lower_mark_eV": null, "upper_mark_eV": -3.0}, "S 3p": {"electrons_per_atom": 4.7, "centre_eV": -2.57, "lower_mark_eV": -6.1, "upper_mark_eV": -0.7}}, "shares_within_0.3_eV_of_the_valence_band_top_percent": {"S 3p": 79, "Ni 3d": 18, "the rest": 3}, "shares_within_0.3_eV_of_the_conduction_band_bottom_percent": {"Ni 3d": 67, "S 3p": 24, "P 3p": 3, "the rest": 6}, "shares_of_the_highest_filled_state_percent": {"S 3p": 81, "Ni 3d": 16, "the rest": 2}, "shares_of_the_lowest_empty_state_percent": {"Ni 3d": 68, "S 3p": 22, "P 3p": 3, "the rest": 7}}, "structure": {"cell": {"a": 5.913, "b": 12.642, "c": 9.361, "beta": 125.67}, "sites": [["Cs", "4e", 0.2935, 0.1722, 0.5298], ["Ni", "2a", 0, 0, 0], ["P", "4e", 0.3306, 0.539, 0.3783], ["S", "4e", 0.0196, 0.0689, 0.7619], ["S", "4e", 0.2068, 0.658, 0.4628], ["S", "4e", 0.4827, 0.0757, 0.2386]], "relaxed_in": "r²SCAN+rVV10", "starting_structure": "a measured one from the Crystallography Open Database"}, "ground_state": {"method": "r²SCAN+rVV10", "program": "our DFT code", "energy_above_hull_meV_per_atom": 0, "magnetic_order": "antiferromagnetic"}, "notes_on_the_results": {"notes": ["Part of P 3p lies far down, among the s bands, which pull its lower mark down to −13.3 eV, and can pull its centre too, which comes out at −7.55 eV, so neither is given as a value.", "The highest energy at which Cs 5p holds most of the states is −7.59 eV, with no empty range between that and the next filled states."]}, "run_times": {"this_property": ["Our DFT code, r²SCAN+rVV10 single point with density of states (44 atoms, 3×3×3 k-mesh, 180-point k-mesh for the density of states, spin-polarised): 16 min on 16 vCPUs (AMD EPYC)."]}}